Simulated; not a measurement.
{"film": "amorphous In–Ga oxide (In:Ga = 2:1)", "defect": "one added H", "method": "Plane-wave PAW DFT in VASP 6.6.1, with the potentials In_d, Ga_d_GW, Zn, O and H, at 450 eV, in a periodic amorphous cell of about 72 metal atoms, made self-consistent at the one k-point (¼, ¼, ¼). Each run begins with a rough one in PBEsol, which in a charged cell gives a BRMIX warning, as it starts from neutral atoms. Every run is a single point at a structure that r²SCAN relaxed in our DFT code, in a cell that a learned potential had quenched. A defect's structure is a minimum from a search about one site. It needn't be the lowest there, nor its charge the stable one. The cell has one defect for about 100 O, and a uniform background cancels any charge. Its O are matched to the perfect film's by the least movement, which also names any vacant site, and a distance from the defect is from the nearest of that site and its H. r²SCAN and LAK are meta-GGAs, and HSE06 is a screened hybrid. A quadrupole coupling, as NMR sees it, is C_Q = eQV_zz/h, where V_zz is the largest principal value in size of the electric field gradient at the nucleus, with the atoms at rest and no spin. η is that tensor's asymmetry, from 0 to 1, and near 1 the sign of C_Q means little. Q is 2.85783 for ²H, −25.58 for ¹⁷O, 772 for ¹¹⁵In, 107 for ⁷¹Ga and 122 for ⁶⁷Zn, in mb (Pyykkö, Mol. Phys. 116, 1328, 2018), the last good to 8%. The cores are frozen, so their polarisation is left out. The atoms described are any H, any hydroxyl's O, the nearest metal to any H on metal and, where electrons are trapped, the nearby metal or pair of metals whose spheres gain most s electrons in r²SCAN. Beside an H, those must also match the metals that hold the electrons in our DFT code. If that leaves no O or no metal, the most changed one is added, which is that within 4 Å whose 1s level the defect moves most, up or down. In, Ga and Zn count as bonded to O within 2.65, 2.35 and 2.5 Å, and to H within 2.45, 2.2 and 2.25, and H to O within 1.3.", "film's_making": "The film is modelled by 8 cubic, periodic and stoichiometric cells of 180 atoms, with no surface and no hydrogen of their own. A learned potential cooled each from a melt, at 10 K/ps from 1,900 to 700 K, at no pressure. r²SCAN relaxed the cells to zero pressure, though a cube keeps a shear stress of about 1 GPa, and aged them: it put a vacancy (neutral, and +2) or a proton at each O, or a hydride beside each metal atom, relaxed, undid that and relaxed again, and kept any form that was over 0.04 eV lower with no O–O or metal–metal bond. A wider search can still find lower ones. A sputtered or ALD film isn't made so, and its structure may differ.", "known_errors": "Against PySCF's r²SCAN with all electrons in 11 small molecules, the gradients at In, Ga and Zn were on average 10 to 12% too small with the usual potentials, and 2 to 4% with semicore ones, which free the next s and p shells. With either they were about 4% too small at O, and 3% too large at H. In four cells of amorphous InGaZnO₄, semicore potentials raised In's by 10%, Ga's by 9% and Zn's by 4%. No value here is corrected for that. In five defects' cells with the usual potentials, a cutoff of 600 eV or four k-points moved an element's in r²SCAN by under 1% on average. No larger cell was tried, and no second code has repeated a film.", "lab_check": "Against seven measured couplings of Zn, Ga and O in crystalline oxides and hydroxides, r²SCAN's median miss was 20%, which misses our bar of 15%, LAK's 20% and HSE06's 18%. r²SCAN's were 20 to 26% too small at three Ga, 43% at the one Zn, and up to 17% too large at three O. With semicore potentials, which we tried afterwards, its median miss was 18%. We found none at In or H, or in a film.", "series": "Quadrupole couplings: added H atoms in amorphous In–Ga oxide (In:Ga = 2:1)", "cell": {"name": "cell 6, site 78", "atoms_with_no_defect": "In48 Ga24 O108", "side_Å": 13.28, "film's_density_g/cm³": 6.44}, "charge": "+1", "hydrogen_is": "a hydroxyl", "atoms_within_4_Å_of_the_defect_or_described_below,_by_their_numbers_in_this_cell,_xyz_in_Å": "H 180: 0.00 0.00 0.00; O 109: -0.93 0.16 -0.23; O 82: 1.58 0.13 1.22; O 98: 1.66 0.66 -1.56; In 37: 0.45 2.39 -0.74; Ga 49: 1.27 -1.77 1.33; In 5: -1.97 -0.72 1.57; O 116: -0.51 -2.34 1.41; Ga 66: 0.72 1.35 2.37; In 15: 1.21 -1.35 -2.19; In 9: -1.97 -1.15 -1.83; O 121: 0.01 2.63 1.31; O 113: 2.02 -2.16 -0.31; O 77: -0.65 0.26 2.97; O 78: -0.60 -2.76 -1.65; O 154: -0.61 -0.46 -3.25; In 45: 3.30 0.83 -0.01; O 101: -3.02 -1.90 -0.04; Ga 65: -3.14 1.65 -0.38; O 133: 2.40 2.73 0.14; O 107: -2.93 0.81 -2.02; O 92: -3.39 0.82 1.22; O 127: -0.17 2.44 -2.84; O 147: -2.12 3.22 -0.07", "nuclei": [{"nucleus": "²H of atom 180", "is": "a hydroxyl's H", "neighbours_(and_how_many_O_each_metal_has)": "nearest O at 0.973 and 2.00 Å; its O has In at 2.26 Å (6 O), In at 2.32 Å (6 O)", "C_Q_MHz": {"r²SCAN": 0.269, "LAK": 0.269, "HSE06": 0.271}, "η": {"r²SCAN": 0.04, "LAK": 0.04, "HSE06": 0.04}}, {"nucleus": "¹⁷O of atom 109", "is": "a hydroxyl's O", "neighbours_(and_how_many_O_each_metal_has)": "In at 2.26 Å (6 O), In at 2.32 Å (6 O); H at 0.973 Å", "from_the_defect_Å": 0.97, "in_the_perfect_film": "Ga at 2.04 Å (5 O), In at 2.25 Å (6 O), In at 2.28 Å (6 O), In at 2.32 Å (6 O)", "moved_from_there_Å": 0.42, "in_the_perfect_film_in_r²SCAN": {"C_Q_MHz": -2.36, "η": 0.48}, "C_Q_MHz": {"r²SCAN": -6.12, "LAK": -6.4, "HSE06": -6.14}, "η": {"r²SCAN": 0.21, "LAK": 0.19, "HSE06": 0.21}}, {"nucleus": "⁷¹Ga of atom 65", "is": "the most changed metal within 4 Å", "neighbours": "O at 1.82, 1.86, 1.86 and 1.90 Å; nearest metal Ga at 2.90 Å", "from_the_defect_Å": 3.57, "in_the_perfect_film": "O at 1.87, 1.91, 1.92, 1.98 and 2.04 Å; nearest metal Ga at 2.96 Å", "moved_from_there_Å": 0.24, "in_the_perfect_film_in_r²SCAN": {"C_Q_MHz": 9.3, "η": 0.85}, "C_Q_MHz": {"r²SCAN": 16.7, "LAK": 16.8, "HSE06": 17.4}, "η": {"r²SCAN": 0.85, "LAK": 0.85, "HSE06": 0.86}}], "other_atoms_within_4_Å": {"columns": "the atom (and its neighbours), its distance from the defect in Å, C_Q in MHz in the perfect film in r²SCAN, the same here in r²SCAN, LAK and HSE06, and η here in r²SCAN", "rows": ["O 82 (InGa2, was In2Ga2) 2.00 3.41 3.37 3.21 3.47 0.58", "O 98 (In4) 2.37 1.87 -2.17 -2.05 2.32 0.98", "In 37 (5 O, was 6 O) 2.54 -169 -200 -198 -210 0.49", "Ga 49 (4 O) 2.55 22.0 20.8 21.0 21.4 0.45", "In 5 (6 O) 2.63 -94 68 68 71 0.92", "O 116 (In2Ga2) 2.78 3.50 3.18 2.99 3.32 0.58", "Ga 66 (4 O) 2.82 16.8 14.0 14.0 14.3 0.62", "In 15 (6 O) 2.85 -237 -230 -229 -241 0.99", "In 9 (6 O) 2.93 -95 136 137 143 0.50", "O 121 (InGa2) 2.94 5.97 6.46 6.06 6.68 0.16", "O 113 (InGa2) 2.97 5.54 5.54 5.26 5.75 0.14", "O 77 (In2Ga) 3.05 4.70 4.79 4.39 5.05 0.50", "O 78 (In4) 3.27 4.32 4.10 3.78 4.38 0.35", "O 154 (In4) 3.34 3.04 2.72 2.53 2.88 0.18", "In 45 (6 O) 3.40 -205 -199 -196 -210 0.58", "O 101 (In4) 3.57 -3.12 -2.99 -2.86 -3.13 0.24", "O 133 (In2Ga) 3.64 5.31 5.23 4.93 5.40 0.79", "O 107 (In3Ga) 3.65 -2.25 -3.17 -3.05 -3.26 0.34", "O 92 (In2Ga) 3.70 4.90 5.43 5.02 5.69 0.37", "O 127 (In4) 3.75 1.89 1.80 1.77 1.86 0.86", "O 147 (Ga3) 3.86 -2.11 -2.34 -2.26 2.45 0.96"]}, "run_times": ["r²SCAN ground state, with core levels and field gradients, in VASP, 2 runs (180 to 181 atoms): 545 to 813 s each on 16 vCPUs (AMD EPYC, Intel Xeon).", "LAK ground state, with core levels and field gradients, in VASP (181 atoms): 1,152 s on 16 vCPUs (AMD EPYC).", "HSE06 ground state, with core levels and field gradients, in VASP (181 atoms): 2,833 s on 16 vCPUs (AMD EPYC)."]}